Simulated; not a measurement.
{"formula": "La5N4F", "space_group": "Immm", "property": "surface energy and work function", "of": {"face": "(0 0 1)", "termination": "half a plane of LaF, with N at 1.80 Å beneath it as cut"}, "method": {"name": "r²SCAN on a slab", "program": "dft", "known_error": "In our r²SCAN tests, work functions were 0.2 eV too low on average and up to 0.7 (37 faces of 16 crystals), and five elements' mean surface energies within 21% of measurement; compounds' are untested."}, "notes": ["The surface stress is rough: in our test on one face of a metal, it went from 0.8 to 1.9 N/m with the mesh and the thickness.", "The cut leaves half of one plane on each side, and a face that ends in a whole plane can have very different values.", "The cut breaks 10.2 La–F (2.77 Å) and 10.2 La–N (2.59 Å) bonds per nm², for the two new faces together.", "The slab is bare and stoichiometric. A learned potential (PET-OMat) chose its cut and starting positions, from which r²SCAN relaxed it. A reconstruction may have been missed, and no other thickness was tried."], "caution": "Some of these results are doubtful; see the notes after them.", "structure": {"cell": {"a": 3.715, "b": 5.285, "c": 18.766}, "sites": [["La", "2a", 0, 0, 0], ["La", "4i", 0, 0, 0.1996], ["La", "4i", 0, 0, 0.3907], ["N", "4j", 0.5, 0, 0.0961], ["N", "4j", 0.5, 0, 0.3052], ["F", "2d", 0.5, 0, 0.5]], "relaxed_in": "r²SCAN", "starting_structure": "a calculated one from the Alexandria database", "slab": {"atoms": 40, "thickness_A": 18.8, "surface_cell": {"a": 5.28, "b": 7.43, "gamma": 90.0}}}, "values": {"surface_energy_J_per_m2": 0.76, "work_function_eV": 2.1, "tensile_surface_stress_averaged_over_directions_N_per_m": 0.7, "outer_atoms_move_out_from_slab_middle_A": {"La": -0.26, "F": -0.22}}, "ground_state": {"method": "r²SCAN", "program": "dft", "energy_above_hull_meV_per_atom": 30, "magnetic_order": "none"}, "notes_on_the_results": {"notes": ["Those differ slightly, which adds to the error of any difference between the runs, and can by itself fail a check."]}, "run_times": {"this_property": ["The learned potential PET-OMat, first guess at the structure, which DFT may not use (10 atoms): 19 s on 4 vCPUs (AMD EPYC).", "The learned potential PET-OMat, screening and relaxations of candidate slabs, 3 runs (at most 112 atoms): from 53 s (1 face) to 4.4 min (14 faces) on 16 vCPUs (Intel Xeon), summing to 6.2 min.", "r²SCAN relaxation in a fixed cell, 6 runs (cell with vacuum): from 67 s (40 atoms, 35 k-points, 7 steps) to 5.8 min (60 atoms, 20 k-points, 7 steps) on 16 vCPUs, summing to 23 min.", "r²SCAN single point, 11 runs: from 51 s (20 atoms, 765 k-points) to 6.4 min (60 atoms, 40 k-points, cell with vacuum) on 16 vCPUs, summing to 28 min.", "r²SCAN single point (40 atoms, 88 k-points, cell with vacuum): 74 s on 16 vCPUs (AMD EPYC).", "Together these used 16 vCPU-hours.", "These runs were for 6 cuts of its faces together."]}}